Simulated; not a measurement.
{"formula": "Sc2Mg3Ag", "space_group": "Pmm2", "property": "electric field gradients and quadrupole couplings", "method": {"name": "r²SCAN", "program": "dft", "known_error": "In our tests on 74 crystals, none a known magnet or with a U, 83 quadrupole couplings lay typically 10% from the measured ones, but small ones can be far off, and in four salts with nearly degenerate d orbitals Fe's Mössbauer splittings were mostly 1.6 to 3 times too large."}, "notes": ["The gradients are for atoms at rest. Vzz is the tensor's principal value of largest size. A coupling is the size of eQVzz/h, for the isotope's tabulated quadrupole moment Q (Stone, IAEA, INDC(NDS)-0833, 2021). A site's number counts its element's sites in the structure's order.", "The gradients are those of the magnetic state, whose order, uneven filling of the orbitals or slight distortion can give a site a gradient or an asymmetry that the structure's symmetry forbids. Where it makes a site's atoms differ, the largest is given. An NQR line leaves out the hyperfine field of that order, which would split it."], "caution": "Some of these results are doubtful; see the notes after them.", "values": {"sites": {"Sc1": {"Vzz_1e21_V_per_m2": -1.59, "asymmetry": 0.25, "Vzz_axis": "along a (towards a neighbouring Sc)", "isotope": "45Sc", "quadrupole_coupling_size_MHz": 8.45, "highest_NQR_line_MHz": 1.8}, "Sc2": {"Vzz_1e21_V_per_m2": -2.21, "asymmetry": 0.18, "Vzz_axis": "along a (towards a neighbouring Sc)", "isotope": "45Sc", "quadrupole_coupling_size_MHz": 11.7, "highest_NQR_line_MHz": 2.51}, "Mg1": {"Vzz_1e21_V_per_m2": 1.65, "asymmetry": 0.43, "isotope": "25Mg", "quadrupole_coupling_size_MHz": 7.95, "highest_NQR_line_MHz": 2.3}, "Mg2": {"Vzz_1e21_V_per_m2": 1.35, "asymmetry": 0.33, "isotope": "25Mg", "quadrupole_coupling_size_MHz": 6.48, "highest_NQR_line_MHz": 1.91}, "Mg3": {"Vzz_1e21_V_per_m2": 1.51, "asymmetry": 0.29, "isotope": "25Mg", "quadrupole_coupling_size_MHz": 7.25, "highest_NQR_line_MHz": 2.14}, "Ag": {"Vzz_1e21_V_per_m2": 6.61, "asymmetry": 0.4}}}, "structure": {"cell": {"a": 3.169, "b": 4.898, "c": 8.5}, "sites": [["Sc", "1a", 0, 0, 0], ["Sc", "1b", 0, 0.5, 0.4671], ["Mg", "1c", 0.5, 0, 0.3157], ["Mg", "1c", 0.5, 0, 0.6531], ["Mg", "1d", 0.5, 0.5, 0.825], ["Ag", "1d", 0.5, 0.5, 0.1523]], "relaxed_in": "r²SCAN", "starting_structure": "a calculated one from the Alexandria database"}, "ground_state": {"method": "r²SCAN", "program": "dft", "energy_above_hull_meV_per_atom": 71, "magnetic_order": "ferromagnetic", "kind_of_order_is_decided_in_this_method": false}, "notes_on_the_results": {"notes": ["At Mg1, Mg2, Mg3 and Ag, a coarser mesh of k-points may change the gradient by up to a quarter, or by 0.04 × 10²¹ V/m² where it is small.", "The remaining notes are on the crystal's structure and ground state.", "The magnetic order is undecided, since the lowest states are too close to rank with confidence. DFT often gives a metal weak moments that the real one lacks, so this one's may not be real."]}, "run_times": {"this_property": ["r²SCAN single point with electric field gradients, 2 runs (6 atoms, spin-polarised): 36 s (1,440 k-points) and 2.2 min (2,926 k-points) on 16 vCPUs."]}}